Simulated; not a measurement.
{"formula": "C12H8Cl2CuN4", "space_group": "P2_1/c", "property": "effective masses", "method": {"name": "r²SCAN+rVV10 without spin–orbit coupling or phonons, as the bare bands' conductivity masses, averaged over each edge's carriers at 300 K", "program": "The DFT code and BoltzTraP2 26.3.1"}, "notes": ["A carrier's mass is the harmonic mean over directions.", "The distance to the next band is the least at one k-point, among the states within 0.1 eV of the edge.", "The moments are held in their order, which a real crystal may have lost at 300 K. Another order, even of nearly the same energy, can halve or double a heavy mass.", "Values are capped at 50 mₑ. A heavier mass is only rough, and the interpolation's noise can make it far too light.", "The remaining notes are on the crystal's structure and ground state.", "Without a U, the gap in r²SCAN+rVV10 of a compound with moments on an open d shell can be several times too narrow.", "r²SCAN+rVV10 can choose the wrong magnetic order, or give one to a crystal that really has none."], "caution": "Some of these results are doubtful; see the notes after them.", "structure": {"cell": {"a": 3.659, "b": 13.308, "c": 12.729, "beta": 96.04}, "sites": [["Cu", "2a", 0, 0, 0], ["C", "4e", 0.0265, 0.163, 0.3693], ["C", "4e", 0.1125, 0.7406, 0.1956], ["C", "4e", 0.1233, 0.6624, 0.6562], ["C", "4e", 0.1144, 0.2149, 0.0098], ["C", "4e", 0.1438, 0.1863, 0.4746], ["C", "4e", 0.3007, 0.114, 0.5484], ["N", "4e", 0.012, 0.6412, 0.5548], ["N", "4e", 0.4391, 0.0589, 0.6105], ["H", "4e", 0.0441, 0.087, 0.3396], ["H", "4e", 0.2119, 0.7254, 0.2771], ["H", "4e", 0.2006, 0.1939, 0.0907], ["H", "4e", 0.2229, 0.5996, 0.7053], ["Cl", "4e", 0.3453, 0.545, 0.3677]], "relaxed_in": "r²SCAN+rVV10", "starting_structure": "a measured one from the Crystallography Open Database"}, "values": {"electron_mass_mₑ": "over 50", "electron_masses_by_direction_mₑ": {"at 24° from [101]": "over 50", "along b": "over 50", "at 34° from a": "over 50"}, "electron_density_of_states_mass_mₑ": 20, "effective_density_of_conduction_states_at_300_K_per_cm3": 2.2e+21, "distance_to_the_next_conduction_band_of_its_spin_eV": 0.0, "hole_mass_mₑ": 8.6, "hole_masses_by_direction_mₑ": {"along a": 3.2, "along b": 45, "normal to the ab plane": "over 50"}, "hole_density_of_states_mass_mₑ": 7.6, "effective_density_of_valence_states_at_300_K_per_cm3": 5.2e+20, "distance_to_the_next_valence_band_of_its_spin_eV": 0.0}, "ground_state": {"method": "r²SCAN+rVV10", "program": "dft", "energy_above_hull_meV_per_atom": 309, "magnetic_order": "antiferromagnetic"}, "notes_on_the_results": {"notes": ["Electrons: 280 mₑ at 24° from [101], 330 along b and 910 at 34° from a, with a harmonic mean of 390. Their density-of-states mass, with all bands and valleys, is 19.9 mₑ. At the edge's own wavevector, the next band of its spin lies 0.02 eV higher. Among the states within 0.1 eV of the edge, that vertical distance falls to zero.", "Holes: 3.25 mₑ along a, 45.3 along b and 53 normal to the ab plane, with a harmonic mean of 8.61. Their density-of-states mass, with all bands and valleys, is 7.59 mₑ. At the edge's own wavevector, the next band of its spin lies 0.04 eV lower. Among the states within 0.1 eV of the edge, that vertical distance falls to zero.", "The gap of these bands, 1.54 eV, is well under HSE06's, 3.41, but HSE06 can overstate the gaps of such compounds, so either may be the nearer.", "The magnetic cell is twice as large as the crystal's primitive cell. That folds the bands, so the next band can be the same one, brought from another wavevector.", "The interpolation failed our checks on a uniform k-mesh of 54 points, so these masses are from one of 144, with any finer points near the band edges.", "The remaining notes are on the crystal's structure and ground state.", "Its volume ends 6% smaller than in the measured structure from which it began. The calculation leaves out thermal and zero-point expansion."], "on_the_method": {"known_error": "We have no test on magnets or on bands as narrow as its electrons' and holes', whose masses depend strongly on the functional, and whose real carriers often hop as small polarons."}}, "run_times": {"this_property": ["r²SCAN+rVV10 single point with band energies, 13 runs (108 atoms, 32 k-points, spin-polarised): from 72 s (bands at 48 k-points) to 16 min (bands at 160 k-points) on 16 vCPUs, summing to 66 min.", "BoltzTraP2, band interpolation and Boltzmann transport, 2 runs (108 atoms, 16 bands): 3 s (62 irreducible k-points) and 5 s (263 irreducible k-points) on 4 vCPUs (AMD EPYC).", "Together these used 18 vCPU-hours."]}}